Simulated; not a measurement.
{"formula": "HgSb4S8", "space_group": "C2/c", "property": "the electronic and static permittivities, Born charges and optical vibrations at Γ", "method": {"name": "the dielectric response, starting from the crystal as relaxed in revPBE", "program": "our DFT code", "run_in": "revPBE", "as_run": ["Our DFT code calculated the response to a field and the vibrations at Γ by perturbation theory in revPBE, for the relaxed crystal."], "by_quantity": ["birefringence: revPBE, of the electrons alone, at long wavelengths; in size", "refractive index: revPBE, of the electrons alone, at long wavelengths"], "in_general": "Perturbation theory gives the electronic permittivity and, except in most magnets, the Born charges. Where it can't take the ground state's functional, another stands in. Harmonic vibrations give the ions' part. Against measurements, r²SCAN's electronic permittivity was typically 5% off (HSE06's 2%), at worst 31% high or 66% low, and the top frequency 3%. Across 120 crystals, r²SCAN's static permittivity was typically 4% off below 20, and 21% above. Our DFT code gives the electrons' response and force constants. A repeat uses VASP. Our own scripts take slopes where runs give only forces or Berry phases, impose symmetry and sum rules, find the modes, and apply Gonze and Lee's formulas."}, "notes": ["Our DFT code calculated the response to a field and the vibrations at Γ by perturbation theory in revPBE, for the relaxed crystal."], "caution": "Some of these results are doubtful; see the notes after them.", "values": {"electronic_permittivity": 5.12, "static_permittivity": null, "refractive_index": 2.262, "birefringence": 0.899, "lowest_optical_vibration_at_Γ_in_cm⁻¹": 1, "highest_vibration_at_Γ_without_the_longitudinal_shift_in_cm⁻¹": 461, "highest_vibration_at_Γ_with_the_longitudinal_shift_in_cm⁻¹": 461}, "structure": {"cell": {"a": 30.12, "b": 4.271, "c": 30.907, "beta": 103.46}, "sites": [["Hg", "4a", 0, 0, 0], ["Hg", "4e", 0, 0.5022, 0.25], ["Sb", "8f", 0.0509, 0.1029, 0.8649], ["Sb", "8f", 0.0508, 0.3979, 0.1149], ["Sb", "8f", 0.232, 0.4222, 0.0461], ["Sb", "8f", 0.2289, 0.1445, 0.793], ["S", "8f", 0.0299, 0.0137, 0.6708], ["S", "8f", 0.03, 0.4861, 0.4208], ["S", "8f", 0.0671, -0.007, 0.5583], ["S", "8f", 0.0671, 0.5049, 0.3083], ["S", "8f", 0.1997, 0.4545, 0.2306], ["S", "8f", 0.1993, 0.0284, 0.9835], ["S", "8f", 0.2298, 0.0251, 0.646], ["S", "8f", 0.2249, 0.4805, 0.8959]], "relaxed_in": "revPBE", "starting_structure": "a measured one from the Crystallography Open Database"}, "notes_on_the_results": {"notes": ["Electronic permittivity ε∞, with the ions held: 6.49 along b, and from 2.72 to 6.15 in the plane of a and c, with a mean of 5.12. Well below the gap and above the vibrations, the mean gives a refractive index of 2.262, and the birefringence is 0.899. Light that passes straight through the layers has indices of 2.480 and 2.547, which differ by 0.067.", "Born charges in e, as means over directions, with their range over an element's sites: Hg +1.31, Sb +2.71 to +2.99, S −1.82 to −1.11.", "The static permittivity is too unsure to count as a result. A polar vibration, at 1 cm⁻¹, is too near zero to tell whether the crystal would distort, since for such a vibration a real frequency under 20 cm⁻¹ can't be told from an imaginary one. As calculated, the static permittivity would be 23.0 along b, and from 3.05 to 10.6 in the plane of a and c, with a mean of 12.2. The polar vibrations' mean frequency, weighted by what each adds and taken over inverse squares, is only roughly 6 cm⁻¹.", "Optical vibrations at Γ, without the longitudinal shift, run from 1 to 461 cm⁻¹, and number 153. The lowest one's kinetic energy is 56% Sb, 30% S and 14% Hg, and the highest one's 100% S. With the field that a long polar wave brings, the highest frequency in any direction is 461 cm⁻¹."], "on_the_method": {"caveats": ["The static permittivity is too unsure to count as a result. A polar vibration, at 1 cm⁻¹, is too near zero to tell whether the crystal would distort, since for such a vibration a real frequency under 20 cm⁻¹ can't be told from an imaginary one.", "Its layers, chains or molecules are all but unbound in this functional, so its volume probably depends on where the relaxation stopped."]}}, "run_times": {"this_calculation": ["Our DFT code, revPBE DFPT Γ-point phonons, permittivity and Born charges with their ground state (52 atoms, 20 k-points, 20-point k-mesh for the density and further k-points of its own for the field's response): 14 min on 16 vCPUs (AMD EPYC).", "Our DFT code, revPBE DFPT Γ-point phonons with their ground state (52 atoms, 40 k-points): 39 min on 16 vCPUs (Intel Xeon).", "Together these used 14 vCPU-hours."]}}